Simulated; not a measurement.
{"formula": "GeO2", "space_group": "Pbcn", "property": "infrared spectrum", "method": {"name": "r²SCAN, from the harmonic vibrations at Γ and the Born charges", "program": "dft", "known_error": "In our tests of r²SCAN on 200 measured infrared and Raman lines of 41 crystals, half of the frequencies were within 1.6% and nine in ten within 7%, soft ones worst, but no intensity was compared with a measurement."}, "notes": ["By symmetry, the optical modes are 4Ag + 5B1g + 4B2g + 5B3g, seen in Raman spectra alone; 4B1u + 3B2u + 4B3u, seen in infrared spectra alone; and 4Au, seen in neither.", "The lines are at their harmonic, transverse frequencies. Stability away from Γ wasn't calculated. Only some are described one by one, mostly the strongest. Intensities are areas, averaged over directions and for a mole of the formula as it's written. A relative one has the largest as 100, and is null where symmetry forbids the line. Brackets give the direction of the field that is absorbed. Only the main shares of the kinetic energy are given. A line with no motion named may still stretch bonds.", "The remaining notes are on the crystal's structure and ground state.", "The gap in r²SCAN is typically 20 to 30% too narrow, by our tests."], "values": {"infrared_active_lines": 11, "strongest_line_cm-1": 356, "its_intensity_km_per_mol": 533, "total_intensity_km_per_mol": 2529, "highest_polar_longitudinal_frequency_cm-1": 807, "lines": [{"frequency_cm-1": 199, "symmetry": "B3g", "relative_intensity": null, "raman_active": true, "kinetic_energy": "Ge 97%"}, {"frequency_cm-1": 310, "symmetry": "B3u (∥ a)", "relative_intensity": 49, "raman_active": false, "kinetic_energy": "O 76%, Ge 24%"}, {"frequency_cm-1": 356, "symmetry": "B2u (∥ b)", "relative_intensity": 100, "raman_active": false, "kinetic_energy": "O 75%, Ge 25%"}, {"frequency_cm-1": 404, "symmetry": "B1u (∥ c)", "relative_intensity": 27, "raman_active": false, "kinetic_energy": "Ge 83%, O 17%"}, {"frequency_cm-1": 432, "symmetry": "B1u (∥ c)", "relative_intensity": 57, "raman_active": false, "kinetic_energy": "O 84%, Ge 16%", "motion": "stretches Ge–O"}, {"frequency_cm-1": 554, "symmetry": "B3u (∥ a)", "relative_intensity": 72, "raman_active": false, "kinetic_energy": "O 88%", "motion": "stretches Ge–O"}, {"frequency_cm-1": 571, "symmetry": "B2u (∥ b)", "relative_intensity": 59, "raman_active": false, "kinetic_energy": "O 94%", "motion": "stretches Ge–O"}, {"frequency_cm-1": 571, "symmetry": "B1u (∥ c)", "relative_intensity": 67, "raman_active": false, "kinetic_energy": "O 85%", "motion": "stretches Ge–O"}, {"frequency_cm-1": 643, "symmetry": "B3u (∥ a)", "relative_intensity": 22, "raman_active": false, "kinetic_energy": "O 97%", "motion": "stretches Ge–O"}, {"frequency_cm-1": 820, "symmetry": "B2g", "relative_intensity": null, "raman_active": true, "kinetic_energy": "O 98%", "motion": "stretches Ge–O"}], "all_absorbing_lines_cm-1": [262, 271, 310, 356, 404, 432, 554, 571, 571, 643, 722], "their_relative_intensities": [10, 9, 49, 100, 27, 57, 72, 59, 67, 22, 2]}, "structure": {"cell": {"a": 4.311, "b": 5.326, "c": 4.771}, "sites": [["Ge", "4c", 0, 0.1578, 0.25], ["O", "8d", 0.2319, 0.1133, 0.5793]], "relaxed_in": "r²SCAN", "starting_structure": "a calculated one from the Materials Project"}, "ground_state": {"method": "r²SCAN", "program": "dft", "energy_above_hull_meV_per_atom": 36, "magnetic_order": "none"}, "notes_on_the_results": {"notes": ["The Born charges, as means over directions and each element's atoms, are 4.27 for Ge and −2.13 for O.", "The remaining notes are on the crystal's structure and ground state.", "The crystal lies 36 meV per atom above another structure of this formula, one from the Materials Project in space group P4_2/mnm."]}, "run_times": {"this_property": ["r²SCAN DFPT Γ-point phonons, permittivity and Born charges with their ground state (12 atoms, 150 k-points, 600-point k-mesh for the field's response in a reduced basis): 96 s on 16 vCPUs (AMD EPYC)."]}}